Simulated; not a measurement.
{"formula": "Hf4NiGe", "space_group": "I422", "property": "electric field gradients and quadrupole couplings", "method": {"name": "r²SCAN", "program": "our DFT code", "known_error": "In our tests on 74 crystals, 83 quadrupole couplings of various elements lay typically 10% from the measured ones, and within 25% four times in five, though small ones can be far off."}, "notes": ["The gradients are for atoms at rest. Vzz is the tensor's principal value of largest size. A coupling is the size of eQVzz/h, for the isotope's tabulated quadrupole moment Q (Stone, IAEA, INDC(NDS)-0833, 2021).", "Spin–orbit coupling is left out, which can move the gradients at and beside Hf. In our tests it moved some heavy elements' by next to nothing, and Bi's in Bi₂Se₃ by over half.", "The gradient at Ni is less sure than the known error says. In our repeats of gradients over 0.3 × 10²¹ V/m² that passed our other checks, our DFT code's and VASP's sizes differed by over a quarter at 17 of 48 sites of Ni and 12 of 44 of Ir, against 4% of all others."], "caution": "Some of these results are doubtful; see the notes after them.", "structure": {"cell": {"a": 6.476, "c": 5.315}, "sites": [["Hf", "8j", 0.3406, 0.8406, 0.25], ["Ni", "2a", 0, 0, 0], ["Ge", "2b", 0, 0, 0.5]], "relaxed_in": "r²SCAN", "starting_structure": "a calculated one from the Alexandria database"}, "values": {"sites": {"Hf": {"Vzz_1e21_V_per_m2": 11.2, "asymmetry": 0.19, "isotope": "177Hf", "quadrupole_coupling_size_MHz": 912, "highest_NQR_line_MHz": 195}, "Ni": {"Vzz_1e21_V_per_m2": -1.66, "asymmetry": 0.0, "isotope": "61Ni", "quadrupole_coupling_size_MHz": 6.48, "highest_NQR_line_MHz": 3.24}, "Ge": {"Vzz_1e21_V_per_m2": 8.7, "asymmetry": 0.0, "Vzz_axis": "along c (towards a neighbouring Ni)", "isotope": "73Ge", "quadrupole_coupling_size_MHz": 41.2, "highest_NQR_line_MHz": 6.87}}}, "ground_state": {"method": "r²SCAN", "program": "our DFT code", "energy_above_hull_meV_per_atom": 54, "magnetic_order": "none"}, "notes_on_the_results": {"notes": ["By Löwdin's projections, Ge's p orbital along the axis of Vzz holds 1.05 electrons, and the two across it 1.12 each on average. These counts move charge from anions to cations, so they compare only between sites with like neighbours, and to about 0.03 electron. In our tests an imbalance of under 0.2 electron followed the gradient poorly.", "At Hf and Ni, a coarser mesh of k-points may change the gradient by up to a quarter, or by 0.04 × 10²¹ V/m² where it is small."]}, "run_times": {"this_property": ["Our DFT code, r²SCAN single point with electric field gradients (6 atoms, 16×16×16 k-mesh): 34 s on 16 vCPUs (AMD EPYC).", "Our DFT code, r²SCAN single point with electric field gradients (6 atoms, 12×12×12 k-mesh): 60 s on 4 vCPUs (AMD EPYC).", "Our DFT code, r²SCAN single point (6 atoms, 768 k-points): 55 s on 4 vCPUs (AMD EPYC).", "Together these used 17 vCPU-minutes."]}}